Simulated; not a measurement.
{"formula": "Cu2AgAu2Al2", "space_group": "C2/m", "property": "optical response and colour of a metal", "method": {"name": "r²SCAN", "program": "dft", "known_error": "In our tests on 21 metals, its reflectance near 633 nm missed the measured one by 4 percentage points in the median, but by 19 to 28 in copper, TiN and AuAl₂, and in an earlier test by 38 in VN."}, "notes": ["The spectrum is that of independent particles, without local fields or spin–orbit coupling. The free electrons' damping isn't calculated, but taken as 0.1 eV. The transitions between bands are smeared by 0.1 eV, and their lifetimes, which would smooth peaks and dips, are left out.", "A reflectance is a flat surface's at normal incidence, and the colour is that of its mirror reflection in daylight. They and ε are means over polarisations. The film is free-standing and has that mean ε, and the sunlight is AM1.5G. The sphere is far smaller than the wavelength, and a value for a range is a mean over photon energy.", "r²SCAN puts the filled d bands of Cu and Au too high, so any transitions from them begin too low, in a true metal by some tenths of an eV.", "The lowest plasmon is taken as the first energy at which ε₁ rises through zero with an ε₂ under 2, or under 5 if that zero is sharp. The strongest peak of energy loss can lie far higher. Over 8 eV ε₁ often grazes zero, so the plasmon can be many eV wide, and another zero could have counted. Its energy hasn't been tested against measurement."], "structure": {"cell": {"a": 9.079, "b": 3.068, "c": 7.472, "beta": 91.97}, "sites": [["Cu", "4i", 0.1418, 0, 0.4575], ["Ag", "2a", 0, 0, 0], ["Au", "4i", 0.2694, 0, 0.8157], ["Al", "4i", 0.4501, 0, 0.3045]], "relaxed_in": "r²SCAN", "starting_structure": "a calculated one from the Alexandria database"}, "values": {"unscreened_plasma_energy_of_free_electrons_eV": 6.41, "least_unscreened_plasma_energy_over_polarisations_eV": 6.25, "polarisation_of_plasmon_and_onset": "none, as they are those of the mean ε", "lowest_plasmon_eV": 12.01, "interband_onset_eV": null, "reflectance_percent": {"450 nm": 59, "550 nm": 63, "633 nm": 70, "650 nm": 71}, "permittivity_at_633_nm": {"ε1": -13, "ε2": 15}, "interband_ε2": {"0.5 eV": 75, "0.75 eV": 52, "1 eV": 41, "1.25 eV": 40, "1.5 eV": 27, "2 eV": 14, "3 eV": 11, "5 eV": 4.8}, "plasmonic_quality_−ε1/ε2_at_633_nm": 0.88, "colour_CIELAB": {"L*": 84, "a*": 3, "b*": 5, "C*": 5}, "sunlight_absorbed_by_an_opaque_piece_percent": 28, "daylight_through_a_10_nm_film_percent": 27, "width_of_hyperbolic_range_eV": 0.0, "absorption_of_a_small_sphere_in_water_um2_per_um3": {"400 to 700 nm": 18, "700 to 1350 nm": 3.1}, "mean_interband_ε2_from_800_to_2500_nm": 45}, "ground_state": {"method": "r²SCAN", "program": "dft", "energy_above_hull_meV_per_atom": 56, "magnetic_order": "none"}, "notes_on_the_results": {"notes": ["The free electrons' plasma energy is 6.41 eV (6.7 at 24° from a, 6.3 along b and 6.2 at 22° from c). With the transitions between bands, the lowest plasmon lies at 12.01 eV, where the mean ε₁ rises through zero and ε₂, with the free electrons' part, is 1.9.", "The mean ε₂ of the transitions between bands is already over 1 at 0.3 eV, the lowest energy that is looked at, so no onset is given. A clear window, in which it stays under 1 just above the plasmon, is looked for only where the plasmon lies under 5 eV.", "At 633 nm, depending on the polarisation, the reflectance runs from 65 to 73%, a contrast of 8 points.", "The absorption of a small sphere of it in water has no strong, clear peak between 0.5 and 5 eV, but rises to 100 μm² per μm³ by 5 eV. The sphere's plasmon needs ε₁ near −3.5 and a small ε₂."]}, "run_times": {"this_property": ["r²SCAN single point with independent-particle optics (7 atoms, 576 k-points, 288-point k-mesh for the optics, 85 bands, k·p interpolation between the k-points): 77 s on 4 vCPUs (AMD EPYC)."]}}